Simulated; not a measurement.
{"formula": "C7H6CdN4S2", "space_group": "P2_1/c", "property": "band gap", "method": {"name": "HSE06, without phonons or spin–orbit coupling, but for the values that name the coupling", "program": "dft", "known_error": "In our tests on 150 semiconductors to which it gave 1 to 4 eV, HSE06 missed the measured gap by 0.3 eV on average, and was up to about 1 eV too narrow in ionic ones."}, "notes": ["Coordinates of k are in the reciprocal axes of the conventional cell."], "structure": {"cell": {"a": 8.218, "b": 9.474, "c": 14.899, "beta": 119.24}, "sites": [["Cd", "4e", 0.2308, 0.2175, 0.3772], ["C", "4e", 0.1059, 0.2075, 0.5527], ["C", "4e", 0.1056, 0.2288, 0.6443], ["C", "4e", 0.1754, 0.5572, 0.2901], ["C", "4e", 0.334, 0.1261, 0.0996], ["C", "4e", 0.3348, 0.1025, 0.1927], ["C", "4e", 0.3241, 0.614, 0.9784], ["C", "4e", 0.4622, 0.5028, 0.7685], ["N", "4e", 0.2008, 0.0452, 0.8394], ["N", "4e", 0.2206, 0.1787, 0.2143], ["N", "4e", 0.2225, 0.2207, 0.0314], ["N", "4e", 0.2624, 0.5061, 0.9374], ["H", "4e", 0.0126, 0.1326, 0.4959], ["H", "4e", 0.0125, 0.1702, 0.6626], ["H", "4e", 0.406, 0.5411, 0.8168], ["H", "4e", 0.4275, 0.0682, 0.0809], ["H", "4e", 0.4022, 0.5461, 0.1821], ["H", "4e", 0.4838, 0.5919, 0.7291], ["S", "4e", 0.1484, 0.7009, 0.2238], ["S", "4e", 0.3994, 0.7331, 0.5331]], "relaxed_in": "r²SCAN+rVV10", "starting_structure": "a measured one from the Crystallography Open Database"}, "values": {"band_gap_eV": 3.66, "gap_type": "indirect", "valence_top_at": "zone-boundary point k = (0.5, 0, 0)", "conduction_bottom_at": "Γ", "least_direct_gap_eV": 3.71, "least_direct_gap_at": "zone-boundary point k = (0.5, 0, 0)", "band_gap_with_spin_orbit_eV": 3.65}, "ground_state": {"method": "r²SCAN+rVV10", "program": "dft", "energy_above_hull_meV_per_atom": 240, "band_gap_eV": 2.77, "magnetic_order": "none"}, "notes_on_the_results": {"notes": ["The gap with spin–orbit coupling is HSE06's, less the 0.01 eV that the coupling takes from the gap in r²SCAN on this structure."]}, "run_times": {"this_property": ["HSE06 single point with band energies (80 atoms, 6 k-points, bands at 7 k-points): 39 s on 32 vCPUs (AMD EPYC).", "r²SCAN single point, 2 runs (80 atoms): 13 s (12 k-points) and 23 s (40 k-points) on 16 vCPUs (AMD EPYC).", "r²SCAN single point with band energies, 2 runs (80 atoms, 12 k-points): 26 s (bands at 36 k-points) and 37 s (bands at 50 k-points) on 16 vCPUs (AMD EPYC).", "r²SCAN+SOC single point with band energies (80 atoms, 12 k-points, with a search for the band edges over many further k-points): 60 s on 16 vCPUs (AMD EPYC).", "Together these used 63 vCPU-minutes.", "Of these, the runs added for a study of the band edges with spin–orbit coupling (methods run: r²SCAN, r²SCAN+SOC) used 42 vCPU-minutes.", "A calculation may also rest on runs that weren't added for it."]}}